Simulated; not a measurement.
{"formula": "Sc2Mo4Cu3C3", "space_group": "C2/c", "property": "electric field gradients and quadrupole couplings", "method": {"name": "r²SCAN", "program": "dft", "known_error": "In our tests on 74 crystals, 83 quadrupole couplings of various elements lay typically 10% from the measured ones, and within 25% four times in five, though small ones can be far off."}, "notes": ["The gradients are for atoms at rest. Vzz is the tensor's principal value of largest size. A coupling is the size of eQVzz/h, for the isotope's tabulated quadrupole moment Q (Stone, IAEA, INDC(NDS)-0833, 2021). A site's number counts its element's sites in the structure's order."], "structure": {"cell": {"a": 9.183, "b": 5.312, "c": 13.563, "beta": 103.91}, "sites": [["Sc", "8f", 0.0395, 0.0813, 0.8839], ["Mo", "8f", 0.1116, 0.4038, 0.0821], ["Mo", "8f", 0.2276, 0.4215, 0.4178], ["Cu", "4e", 0, 0.4226, 0.25], ["Cu", "8f", 0.2434, 0.1552, 0.2526], ["C", "4c", 0.25, 0.25, 0], ["C", "8f", 0.0844, 0.2529, 0.4999]], "relaxed_in": "r²SCAN", "starting_structure": "a calculated one from the Open Quantum Materials Database"}, "values": {"sites": {"Sc": {"Vzz_1e21_V_per_m2": 3.7, "asymmetry": 0.29, "isotope": "45Sc", "quadrupole_coupling_size_MHz": 19.7, "highest_NQR_line_MHz": 4.18}, "Mo1": {"Vzz_1e21_V_per_m2": 2.21, "asymmetry": 0.32, "isotope": "95Mo", "quadrupole_coupling_size_MHz": 1.18, "highest_NQR_line_MHz": 0.346}, "Mo2": {"Vzz_1e21_V_per_m2": 1.98, "asymmetry": 0.6, "isotope": "95Mo", "quadrupole_coupling_size_MHz": 1.05, "highest_NQR_line_MHz": 0.298}, "Cu1": {"Vzz_1e21_V_per_m2": 2.89, "asymmetry": 0.27, "Vzz_axis": "along b", "isotope": "63Cu", "quadrupole_coupling_size_MHz": 15.4, "highest_NQR_line_MHz": 7.79}, "Cu2": {"Vzz_1e21_V_per_m2": 3.11, "asymmetry": 0.22, "Vzz_axis": "at 63° to its shortest bond (to Cu)", "isotope": "63Cu", "quadrupole_coupling_size_MHz": 16.6, "highest_NQR_line_MHz": 8.34}, "C1": {"Vzz_1e21_V_per_m2": 1.34, "asymmetry": 0.31}, "C2": {"Vzz_1e21_V_per_m2": -0.98, "asymmetry": 0.24}}}, "ground_state": {"method": "r²SCAN", "program": "dft", "energy_above_hull_meV_per_atom": 80, "magnetic_order": "none"}, "notes_on_the_results": {"notes": ["By Löwdin's projections, Cu1's d orbitals hold 9.67 electrons, and dxy + dx²−y² − (dxz + dyz)/2 − dz² is −0.05, with z along the axis of Vzz; Cu2's d orbitals hold 9.67 electrons, and dxy + dx²−y² − (dxz + dyz)/2 − dz² is −0.06, with z along the axis of Vzz. These counts move charge from anions to cations, so they compare only between sites with like neighbours, and to about 0.03 electron. A positive imbalance makes Vzz more positive, but uneven p orbitals, which aren't counted, often outweigh it.", "At Sc, Mo1, Mo2, C1 and C2, a coarser mesh of k-points may change the gradient by up to a quarter, or by 0.04 × 10²¹ V/m² where it is small."]}, "run_times": {"this_property": ["r²SCAN single point with electric field gradients, 2 runs (24 atoms): 45 s (576 k-points) and 57 s (300 k-points) on 16 vCPUs.", "r²SCAN single point (24 atoms, 300 k-points): 76 s on 16 vCPUs (Intel Xeon).", "Together these used 47 vCPU-minutes."]}}